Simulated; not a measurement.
{"formula": "Zn4Se3S", "space_group": "R3m", "property": "point defect", "of": {"defect": "S vacancy"}, "method": {"name": "r²SCAN supercell at one k-point, searched from several starting structures in PBEsol, corrected for its size, and set against HSE06's band edges", "program": "VASP 6.6.1, with our DFT code for the band edges and the permittivity, and pydefect 0.10.1 for the correction", "known_error": "Seven anion vacancies' levels were 0.6 eV from measured ones on average; formation energies were 0.5 eV off for Schottky and Frenkel pairs, nearly all in halides, and a like calculation of neutral oxygen vacancies was 0.8 eV off."}, "notes": ["Charges from +2 to −2 were calculated, in a supercell of 56 atoms whose images lie 10.5 Å apart. There, at one mean-value k-point, away from Γ, VASP relaxed 13 defect structures with PBEsol, and then, with r²SCAN, the best at each charge that the defect held. A relaxation stops, often at its first step in the second functional, once it is predicted to gain under 4 meV more in the first or 8 meV in the second, and that gain is counted. One that runs out of steps may have up to 50 meV left. The size correction (after Kumagai and Oba) uses a static permittivity of 9.2 to 9.3 by axis.", "The remaining notes are on the crystal's structure and ground state.", "The gap in r²SCAN is typically 20 to 30% too narrow, by our tests."], "caution": "Some of these results are doubtful; see the notes after them.", "values": {"host_band_gap_eV": 2.47, "stable_charges": [2, 0, -2], "further_charges_may_be_stable": true, "transition_levels": [{"charges": "+2/0", "above_valence_band_eV": 1.28, "below_conduction_band_eV": 1.2}, {"charges": "0/-2", "above_valence_band_eV": 2.27, "below_conduction_band_eV": 0.2}], "formation_energy_with_fermi_level_at_valence_band_top_eV": {"+2": -0.52, "+1": 1.19, "0": 2.03, "-1": 4.39, "-2": 6.58}, "formation_energy_with_fermi_level_in_mid_gap_eV": 1.95, "growth_for_these_energies": {"favours_the_defect": "most", "chemical_potentials_from_elements_at_0_K_eV": {"S": -1.96}, "in_equilibrium_with": ["the phases into which the crystal would decompose, in its place", "elemental Zn", "solid ZnS from the Materials Project"]}, "opposite_growth": {"chemical_potentials_from_elements_at_0_K_eV": {"S": -0.26}, "in_equilibrium_with": ["the phases into which the crystal would decompose, in its place", "elemental Se", "solid ZnS from the Materials Project", "solid ZnSe from the Materials Project"], "adds_to_formation_energy_eV": 1.7}, "capture_of_a_carrier": {"charge_before": 1, "captures": "electron", "zero_phonon_line_eV": 1.63, "relaxation_energy_eV": 1.24, "mean_phonon_energy_meV": 12, "huang_rhys_factor": 103.6, "classical_barrier_to_nonradiative_capture_eV": 0.03, "emission_peak_if_radiative_eV": null, "emission_width_at_300_K_eV": null}}, "structure": {"cell": {"a": 3.957, "c": 38.791}, "sites": [["Zn", "3a", 0, 0, 0], ["Zn", "3a", 0, 0, 0.2482], ["Zn", "3a", 0, 0, 0.4966], ["Zn", "3a", 0, 0, 0.7448], ["Se", "3a", 0, 0, 0.3114], ["Se", "3a", 0, 0, 0.5598], ["Se", "3a", 0, 0, 0.8081], ["S", "3a", 0, 0, 0.0602]], "relaxed_in": "r²SCAN", "starting_structure": "a calculated one from the Alexandria database"}, "ground_state": {"method": "r²SCAN", "program": "our DFT code", "energy_above_hull_meV_per_atom": 9, "magnetic_order": "none"}, "notes_on_the_results": {"notes": ["Aligned by the mean electrostatic potential, HSE06's valence-band top lies 0.35 eV below r²SCAN's, and its conduction-band bottom 0.22 eV above r²SCAN's, whose gap is 1.91 eV with the supercell's settings. Unless it is said below, a deep level stays put while those edges move, so its depth changes by that edge's shift.", "The level (+2/0) takes more than one electron at once (negative U), and there the charge +1 lies 0.43 eV higher. The level (0/−2) takes more than one electron at once, but there the charge −1 lies 0.09 eV higher, so near that a negative U isn't shown.", "At a charge of +2, its 4 nearest Zn (at first 2.33 to 2.39 Å away) move about 0.65 Å outwards. At a charge of 0, its 4 nearest Zn (at first 2.33 to 2.39 Å away) move by up to 0.5 Å outwards and 0.6 Å inwards. At a charge of −2, one Zn atom nearby moves 1.0 Å towards the site, and then has 1 Zn at 2.43 Å and 2 Se at 2.60 Å, while 2 other Zn atoms move 0.7 to 0.8 Å.", "These energies put the crystal 9 meV per atom above its competing phases of other formulas, which is within the functional's error, so it is taken as level with them, which narrows the chemical potentials' range or fixes them.", "At a charge of +1 the defect can capture an electron from the conduction-band bottom, which frees 1.63 eV. The atoms then move, by 10.3 amu^½ Å in mass-weighted distance, and give 1.24 eV to phonons, so the emission peaks at 0.39 eV. Of that relaxation, 0.10 eV is the correction for the cell's size, mostly for the ions' polarisation beyond it. The motion and its forces are only those within the cell. By the forces that set off that motion, the phonons' mean energy is 12 meV, and so the Huang–Rhys factor is 104. That makes the band 0.29 eV wide at half its height in the cold, and 0.60 eV at 300 K. The two states' parabolas cross 0.03 eV up, which is the classical barrier to capture without light. Any error in HSE06's gap passes into these energies. This capture is at the level (+1/0), 0.84 eV above the valence-band top and 1.63 eV below the conduction-band bottom. That isn't among the levels above, since the state at a charge of +1 misses being stable by 0.43 eV where it comes nearest. In that state, with one unpaired electron and 32% of the atoms' spin on one Zn, its 4 nearest Zn (at first 2.33 to 2.39 Å away) move by up to 0.5 Å outwards and 0.1 Å inwards. Stiff modes rule the phonons' mean energy, so the Huang–Rhys factor is a lower bound. By these energies so much of what the capture frees goes to phonons that it would hardly give light, so its peak and width are only for information. In our tests in GaN, this method's emission peaks were 0.15 to 0.9 eV too low.", "That near the conduction-band bottom, and at so high a charge, (0/−2) may not lie in the gap at all, given the error of the correction for the cell's size.", "With the Fermi level less than 0.26 eV above the valence-band top its energy is below zero, so it would form until it had pushed the Fermi level back.", "The level (0/−2) lies inside r²SCAN's own conduction band, and would leave the gap if it moved with that edge to HSE06's. Only the nearest neighbours are listed, so longer bonds may be left out. HSE06 often makes so wide a gap too narrow, by a few tenths of an eV or, in the widest, by over 2 eV, so levels may lie further from one edge or both than is given, and one just inside the true gap may be missed. The edges' error also passes into the formation energies of charged states, and of those with a shallow or localised carrier."]}, "run_times": {"this_property": ["Our DFT code, r²SCAN single point (8 atoms, 64 k-points): 6 s on 4 vCPUs (Intel Xeon Platinum 8488C).", "Our DFT code, HSE06 single point (8 atoms, 64 k-points): 29 s on 16 vCPUs (AMD EPYC).", "Our DFT code, r²SCAN single point with band energies (8 atoms, 121 k-points, bands at 4 k-points): 11 s on 4 vCPUs (Intel Xeon Platinum 8488C).", "Our DFT code, r²SCAN DFPT Γ-point phonons, permittivity and Born charges with their ground state (8 atoms, 100 k-points, further k-points of its own for the field's response): 3.2 min on 4 vCPUs (AMD EPYC 7R32).", "pydefect, finite-size charge corrections, 21 runs: 2 to 3 s each on 4 vCPUs, summing to 56 s.", "Its runs, timed or not, include those on the perfect crystal, and any on an element, but not those behind its hull of competing phases."]}}